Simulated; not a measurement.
{"formula": "Nb2NiS5", "space_group": "Cmcm", "property": "band gap", "method": {"name": "HSE06, without phonons or spin–orbit coupling, but for the values that name the coupling", "program": "dft", "known_error": "In our tests on eight compounds of Cr, Fe, Co or Ni without moments, HSE06's gap was always wider than the measured one, by 0.5 to 2.3 eV, about as much as it lay above plain r²SCAN's."}, "notes": ["HSE06's band edges were sought on its k-mesh, at points where the ground state's bands lie at or near their edges, and where its own levels pointed to a narrower gap. So a place that symmetry doesn't fix is usually taken from those bands, and is only rough.", "The change that spin–orbit coupling makes to the gap is from HSE06 made self-consistent with it.", "Coordinates of k are in the reciprocal axes of the conventional cell."], "caution": "The crystal's structure or ground state is in some doubt; see the notes after the results.", "structure": {"cell": {"a": 3.414, "b": 12.135, "c": 15.207}, "sites": [["Ni", "4c", 0, 0.2039, 0.25], ["Nb", "8f", 0, 0.274, 0.609], ["S", "4c", 0, 0.8231, 0.25], ["S", "8f", 0, 0.0883, 0.139], ["S", "8f", 0, 0.3547, 0.0474]], "relaxed_in": "r²SCAN+rVV10", "starting_structure": "a calculated one, made by putting other elements into a structure from the Materials Project or the Crystallography Open Database and relaxing it with the learned potential PET-OMat"}, "values": {"band_gap_eV": 0.33, "gap_type": "direct", "valence_top_at": "near k = (0, 0.22, 0)", "conduction_bottom_at": "near k = (0, 0.22, 0)", "least_direct_gap_eV": 0.33, "band_gap_with_spin_orbit_eV": 0.33, "valence_top_with_spin_orbit_at": "near k = (0, 0.16, 0)", "conduction_bottom_with_spin_orbit_at": "near k = (0, 0.16, 0)", "least_direct_gap_with_spin_orbit_eV": 0.33}, "ground_state": {"method": "r²SCAN+rVV10", "program": "dft", "energy_above_hull_meV_per_atom": 43, "band_gap_eV": 0.0, "magnetic_order": "none"}, "notes_on_the_results": {"notes": ["The valence bands are as high at Γ, to within 0.01 eV.", "The remaining notes are on the crystal's structure and ground state.", "The ground state's bands, in r²SCAN+rVV10, touch or overlap only slightly, and that functional can close a real gap."]}, "run_times": {"this_property": ["HSE06 single point with band energies, 3 runs (16 atoms, 54 k-points): from 44 s (bands at 8 k-points) to 76 s (bands at 4 k-points) on 16 vCPUs, summing to 3.1 min.", "HSE06 single point (16 atoms, 54 k-points): 1.9 min on 16 vCPUs (AMD EPYC).", "r²SCAN+SOC single point with band energies (16 atoms, 120 k-points, with a search for the band edges over many further k-points): 24 s on 16 vCPUs (AMD EPYC).", "HSE06 single point with band energies, 9 runs (16 atoms): from 16 s (20 k-points, bands at 4 k-points) to 76 s (40 k-points, bands at 14 k-points) on 16 vCPUs (AMD EPYC), summing to 4.5 min.", "HSE06 single point, 2 runs (16 atoms): 15 s (20 k-points) and 23 s (40 k-points) on 16 vCPUs (AMD EPYC).", "HSE06+SOC single point with band energies, 3 runs (16 atoms, 40 k-points): from 3.0 min (bands at 4 k-points) to 3.3 min (bands at 7 k-points) on 32 vCPUs (AMD EPYC), summing to 9.4 min.", "r²SCAN single point (16 atoms, 40 k-points): 6 s on 4 vCPUs (Intel Xeon 6975P-C).", "r²SCAN single point (16 atoms, 300 k-points): 13 s on 16 vCPUs (AMD EPYC).", "r²SCAN single point with band energies (16 atoms, 160 k-points, bands at 188 k-points): 22 s on 16 vCPUs (Intel Xeon).", "r²SCAN single point with band energies, 3 runs (16 atoms, 160 k-points): from 12 s (bands at 10 k-points) to 3.0 min (bands at 430 k-points) on 4 vCPUs, summing to 4.1 min.", "Together these used 8.2 vCPU-hours."]}}